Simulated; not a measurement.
{"formula": "BiNiB3O7", "space_group": "Aem2", "property": "infrared spectrum", "method": {"name": "r²SCAN+U (U = 2.4 eV on Ni), from the harmonic vibrations at Γ and the Born charges, with those charges from Berry phases, and with the electronic permittivity in HSE06", "program": "dft", "known_error": "In our tests of r²SCAN on 200 measured infrared and Raman lines of 41 crystals, half of the frequencies were within 1.6% and nine in ten within 7%, soft ones worst, but no intensity was compared with a measurement; none of those tests was on a magnet."}, "notes": ["By symmetry, the optical modes are 16A2, seen in Raman spectra alone; and 17A1 + 19B1 + 17B2, seen in both Raman and infrared spectra.", "Only a few kinds of bond are examined in naming a mode's motion, so it may also stretch others.", "The lines are at their harmonic, transverse frequencies. Stability away from Γ wasn't calculated. Intensities are areas, averaged over directions and for a mole of the formula as it's written. A relative one has the largest as 100, and is null where symmetry forbids the line. Brackets give the direction of the field that is absorbed. Only the main shares of the kinetic energy are given.", "r²SCAN can greatly overstate the polar distortion of a salt of Pb or Bi, and the frequencies and the static permittivity may then be well off.", "The values leave out spin–orbit coupling.", "The remaining notes are on the crystal's structure and ground state.", "In our tests on oxides of divalent Mn or Ni, the gap in r²SCAN with a U was mostly too narrow, by up to 1.8 eV.", "With spin–orbit coupling a gap in r²SCAN+U is usually too narrow, so it needn't be nearer the real one than the gap without.", "r²SCAN+U can choose the wrong magnetic order, or give one to a crystal that really has none."], "caution": "Some of these results are doubtful; see the notes after them.", "values": {"infrared_active_lines": 53, "strongest_line_cm-1": 1129, "its_intensity_km_per_mol": 3697, "total_intensity_km_per_mol": 11751, "highest_polar_longitudinal_frequency_cm-1": 1316, "lines": [{"frequency_cm-1": 76, "symmetry": "A2", "relative_intensity": null, "raman_active": true, "kinetic_energy": "Bi 95%"}, {"frequency_cm-1": 87, "symmetry": "A1 (∥ c)", "relative_intensity": 0, "raman_active": true, "kinetic_energy": "Bi 97%"}, {"frequency_cm-1": 99, "symmetry": "B1 (∥ a)", "relative_intensity": 0, "raman_active": true, "kinetic_energy": "Bi 76%, O 19%"}, {"frequency_cm-1": 124, "symmetry": "B1 (∥ a)", "relative_intensity": 3, "raman_active": true, "kinetic_energy": "Bi 43%, O 31%, Ni 21%"}, {"frequency_cm-1": 124, "symmetry": "B2 (∥ b)", "relative_intensity": 6, "raman_active": true, "kinetic_energy": "Bi 45%, O 38%"}, {"frequency_cm-1": 132, "symmetry": "A1 (∥ c)", "relative_intensity": 3, "raman_active": true, "kinetic_energy": "Bi 45%, Ni 30%, O 19%"}, {"frequency_cm-1": 185, "symmetry": "B1 (∥ a)", "relative_intensity": 0, "raman_active": true, "kinetic_energy": "O 58%, Ni 18%"}, {"frequency_cm-1": 203, "symmetry": "A2", "relative_intensity": null, "raman_active": true, "kinetic_energy": "Ni 91%"}, {"frequency_cm-1": 219, "symmetry": "B2 (∥ b)", "relative_intensity": 0, "raman_active": true, "kinetic_energy": "Ni 61%, O 33%"}, {"frequency_cm-1": 221, "symmetry": "A1 (∥ c)", "relative_intensity": 6, "raman_active": true, "kinetic_energy": "O 51%, Ni 36%"}, {"frequency_cm-1": 239, "symmetry": "B2 (∥ b)", "relative_intensity": 0, "raman_active": true, "kinetic_energy": "O 67%, Ni 25%"}, {"frequency_cm-1": 241, "symmetry": "B1 (∥ a)", "relative_intensity": 0, "raman_active": true, "kinetic_energy": "Ni 61%, O 28%"}, {"frequency_cm-1": 282, "symmetry": "B2 (∥ b)", "relative_intensity": 1, "raman_active": true, "kinetic_energy": "O 46%, Ni 46%"}, {"frequency_cm-1": 288, "symmetry": "A1 (∥ c)", "relative_intensity": 0, "raman_active": true, "kinetic_energy": "O 80%"}, {"frequency_cm-1": 300, "symmetry": "A2", "relative_intensity": null, "raman_active": true, "kinetic_energy": "O 86%"}, {"frequency_cm-1": 309, "symmetry": "B2 (∥ b)", "relative_intensity": 0, "raman_active": true, "kinetic_energy": "O 71%, Ni 21%"}, {"frequency_cm-1": 317, "symmetry": "B1 (∥ a)", "relative_intensity": 10, "raman_active": true, "kinetic_energy": "O 49%, Ni 44%"}, {"frequency_cm-1": 347, "symmetry": "B1 (∥ a)", "relative_intensity": 3, "raman_active": true, "kinetic_energy": "O 75%"}, {"frequency_cm-1": 348, "symmetry": "A1 (∥ c)", "relative_intensity": 0, "raman_active": true, "kinetic_energy": "O 89%"}, {"frequency_cm-1": 353, "symmetry": "A2", "relative_intensity": null, "raman_active": true, "kinetic_energy": "O 86%"}, {"frequency_cm-1": 366, "symmetry": "B2 (∥ b)", "relative_intensity": 0, "raman_active": true, "kinetic_energy": "O 77%, B 15%"}, {"frequency_cm-1": 372, "symmetry": "B1 (∥ a)", "relative_intensity": 1, "raman_active": true, "kinetic_energy": "O 92%"}, {"frequency_cm-1": 382, "symmetry": "A1 (∥ c)", "relative_intensity": 0, "raman_active": true, "kinetic_energy": "O 90%"}, {"frequency_cm-1": 414, "symmetry": "A2", "relative_intensity": null, "raman_active": true, "kinetic_energy": "O 72%, B 28%"}, {"frequency_cm-1": 419, "symmetry": "B2 (∥ b)", "relative_intensity": 1, "raman_active": true, "kinetic_energy": "O 79%"}, {"frequency_cm-1": 427, "symmetry": "B1 (∥ a)", "relative_intensity": 0, "raman_active": true, "kinetic_energy": "O 78%, Ni 17%"}, {"frequency_cm-1": 437, "symmetry": "B1 (∥ a)", "relative_intensity": 3, "raman_active": true, "kinetic_energy": "O 86%"}, {"frequency_cm-1": 460, "symmetry": "A2", "relative_intensity": null, "raman_active": true, "kinetic_energy": "O 93%"}, {"frequency_cm-1": 485, "symmetry": "A2", "relative_intensity": null, "raman_active": true, "kinetic_energy": "O 98%"}, {"frequency_cm-1": 491, "symmetry": "A1 (∥ c)", "relative_intensity": 0, "raman_active": true, "kinetic_energy": "O 91%"}, {"frequency_cm-1": 524, "symmetry": "B2 (∥ b)", "relative_intensity": 2, "raman_active": true, "kinetic_energy": "O 82%"}, {"frequency_cm-1": 542, "symmetry": "A1 (∥ c)", "relative_intensity": 2, "raman_active": true, "kinetic_energy": "O 96%"}, {"frequency_cm-1": 550, "symmetry": "B1 (∥ a)", "relative_intensity": 0, "raman_active": true, "kinetic_energy": "O 81%, B 19%"}, {"frequency_cm-1": 567, "symmetry": "A1 (∥ c)", "relative_intensity": 2, "raman_active": true, "kinetic_energy": "O 89%"}, {"frequency_cm-1": 570, "symmetry": "A2", "relative_intensity": null, "raman_active": true, "kinetic_energy": "O 79%, B 21%"}, {"frequency_cm-1": 577, "symmetry": "B1 (∥ a)", "relative_intensity": 0, "raman_active": true, "kinetic_energy": "O 87%"}, {"frequency_cm-1": 608, "symmetry": "B1 (∥ a)", "relative_intensity": 0, "raman_active": true, "kinetic_energy": "O 76%, B 24%"}, {"frequency_cm-1": 620, "symmetry": "A2", "relative_intensity": null, "raman_active": true, "kinetic_energy": "O 97%"}, {"frequency_cm-1": 623, "symmetry": "A1 (∥ c)", "relative_intensity": 5, "raman_active": true, "kinetic_energy": "O 90%"}, {"frequency_cm-1": 623, "symmetry": "B2 (∥ b)", "relative_intensity": 7, "raman_active": true, "kinetic_energy": "O 80%, B 19%"}, {"frequency_cm-1": 649, "symmetry": "A1 (∥ c)", "relative_intensity": 0, "raman_active": true, "kinetic_energy": "O 95%"}, {"frequency_cm-1": 669, "symmetry": "B2 (∥ b)", "relative_intensity": 3, "raman_active": true, "kinetic_energy": "O 75%, B 25%"}, {"frequency_cm-1": 715, "symmetry": "B2 (∥ b)", "relative_intensity": 22, "raman_active": true, "kinetic_energy": "O 67%, B 32%"}, {"frequency_cm-1": 722, "symmetry": "A2", "relative_intensity": null, "raman_active": true, "kinetic_energy": "O 59%, B 41%"}, {"frequency_cm-1": 729, "symmetry": "A2", "relative_intensity": null, "raman_active": true, "kinetic_energy": "O 84%, B 16%"}, {"frequency_cm-1": 732, "symmetry": "B1 (∥ a)", "relative_intensity": 0, "raman_active": true, "kinetic_energy": "O 84%, B 15%"}, {"frequency_cm-1": 776, "symmetry": "B2 (∥ b)", "relative_intensity": 11, "raman_active": true, "kinetic_energy": "O 63%, B 36%", "motion": "stretches B–O"}, {"frequency_cm-1": 777, "symmetry": "A1 (∥ c)", "relative_intensity": 67, "raman_active": true, "kinetic_energy": "B 63%, O 37%", "motion": "stretches B–O"}, {"frequency_cm-1": 785, "symmetry": "A2", "relative_intensity": null, "raman_active": true, "kinetic_energy": "B 55%, O 45%", "motion": "stretches B–O"}, {"frequency_cm-1": 789, "symmetry": "B2 (∥ b)", "relative_intensity": 6, "raman_active": true, "kinetic_energy": "O 51%, B 49%", "motion": "stretches B–O"}, {"frequency_cm-1": 794, "symmetry": "B1 (∥ a)", "relative_intensity": 0, "raman_active": true, "kinetic_energy": "O 60%, B 40%"}, {"frequency_cm-1": 797, "symmetry": "B1 (∥ a)", "relative_intensity": 0, "raman_active": true, "kinetic_energy": "O 57%, B 43%", "motion": "stretches B–O"}, {"frequency_cm-1": 797, "symmetry": "A1 (∥ c)", "relative_intensity": 0, "raman_active": true, "kinetic_energy": "O 92%"}, {"frequency_cm-1": 803, "symmetry": "A2", "relative_intensity": null, "raman_active": true, "kinetic_energy": "O 76%, B 24%"}, {"frequency_cm-1": 812, "symmetry": "B2 (∥ b)", "relative_intensity": 35, "raman_active": true, "kinetic_energy": "O 54%, B 46%", "motion": "stretches B–O"}, {"frequency_cm-1": 843, "symmetry": "A1 (∥ c)", "relative_intensity": 0, "raman_active": true, "kinetic_energy": "O 65%, B 35%"}, {"frequency_cm-1": 907, "symmetry": "B1 (∥ a)", "relative_intensity": 2, "raman_active": true, "kinetic_energy": "B 70%, O 30%", "motion": "stretches B–O"}, {"frequency_cm-1": 938, "symmetry": "B1 (∥ a)", "relative_intensity": 0, "raman_active": true, "kinetic_energy": "B 52%, O 47%", "motion": "stretches B–O"}, {"frequency_cm-1": 946, "symmetry": "B2 (∥ b)", "relative_intensity": 0, "raman_active": true, "kinetic_energy": "B 82%, O 18%", "motion": "stretches B–O"}, {"frequency_cm-1": 952, "symmetry": "A1 (∥ c)", "relative_intensity": 3, "raman_active": true, "kinetic_energy": "B 92%", "motion": "stretches B–O"}, {"frequency_cm-1": 983, "symmetry": "B1 (∥ a)", "relative_intensity": 1, "raman_active": true, "kinetic_energy": "B 85%, O 15%", "motion": "stretches B–O"}, {"frequency_cm-1": 991, "symmetry": "A2", "relative_intensity": null, "raman_active": true, "kinetic_energy": "O 54%, B 46%", "motion": "stretches B–O"}, {"frequency_cm-1": 1000, "symmetry": "B2 (∥ b)", "relative_intensity": 7, "raman_active": true, "kinetic_energy": "B 62%, O 38%", "motion": "stretches B–O"}, {"frequency_cm-1": 1006, "symmetry": "A1 (∥ c)", "relative_intensity": 1, "raman_active": true, "kinetic_energy": "O 55%, B 45%", "motion": "stretches B–O"}, {"frequency_cm-1": 1048, "symmetry": "A2", "relative_intensity": null, "raman_active": true, "kinetic_energy": "B 73%, O 27%", "motion": "stretches B–O"}, {"frequency_cm-1": 1066, "symmetry": "B2 (∥ b)", "relative_intensity": 0, "raman_active": true, "kinetic_energy": "B 66%, O 34%", "motion": "stretches B–O"}, {"frequency_cm-1": 1077, "symmetry": "A2", "relative_intensity": null, "raman_active": true, "kinetic_energy": "B 61%, O 39%", "motion": "stretches B–O"}, {"frequency_cm-1": 1090, "symmetry": "A1 (∥ c)", "relative_intensity": 0, "raman_active": true, "kinetic_energy": "B 76%, O 24%", "motion": "stretches B–O"}, {"frequency_cm-1": 1129, "symmetry": "B1 (∥ a)", "relative_intensity": 100, "raman_active": true, "kinetic_energy": "B 79%, O 21%", "motion": "stretches B–O"}]}, "structure": {"cell": {"a": 4.601, "b": 11.88, "c": 8.082}, "sites": [["Bi", "4c", 0.0448, 0.25, 0], ["Ni", "4a", 0, 0, 0.2003], ["B", "4b", 0.5, 0, 0.4455], ["B", "8d", 0.451, 0.1339, 0.6937], ["O", "4c", 0.3201, 0.25, 0.6858], ["O", "8d", 0.2417, 0.1389, 0.1899], ["O", "8d", 0.3114, 0.0729, 0.5497], ["O", "8d", 0.3224, 0.0767, 0.8427]], "relaxed_in": "r²SCAN+U (U = 2.4 eV on Ni)", "starting_structure": "a guess, made by putting other elements into another crystal's structure, and relaxing or resizing it with learned potentials"}, "ground_state": {"method": "r²SCAN+U", "program": "dft", "energy_above_hull_meV_per_atom": 0, "magnetic_order": "antiferromagnetic"}, "notes_on_the_results": {"notes": ["Those differ slightly, which adds to the error of any difference between the runs, and can by itself fail a check.", "The field's k-mesh was a little too coarse. So HSE06's response is corrected by half of the change that PBEsol+U shows from that mesh to a converged one, since HSE06's electronic permittivity changed by about that share in our tests. Uncorrected, the mean electronic permittivity is 3.88. In our tests HSE06's electronic permittivity was 5% below the measured one in MnO, and 7 to 25% below PBEsol+U's in four oxides.", "The Born charges, as means over directions and each element's atoms, are 4.33 for Bi, 2.05 for Ni, 2.61 for B and −2.03 for O. A line's dipole needn't follow from the mean Born charges, since their principal values run from 1.55 to 2.44 for Ni, from 2.09 to 3.12 for B and from −2.80 to −1.31 for O.", "The remaining notes are on the crystal's structure and ground state.", "The ground state's band edges weren't searched for again with spin–orbit coupling, so its gap with that may be too wide."]}, "run_times": {"this_property": ["r²SCAN+U finite-difference Γ-point phonons with their ground state (48 atoms, 3×3×3 k-mesh, spin-polarised): 13 min on 16 vCPUs (AMD EPYC).", "r²SCAN+U single point with Berry-phase polarisation, 39 runs (48 atoms, 3×3×3 k-mesh, spin-polarised): 18 to 39 s each on 16 vCPUs (AMD EPYC), summing to 21 min.", "HSE06 single point (48 atoms, 8 k-points, spin-polarised): 47 s on 16 vCPUs (AMD EPYC).", "HSE06 DFPT permittivity and Born charges with their ground state (48 atoms, 8 k-points, spin-polarised): 41 min on 32 vCPUs (AMD EPYC).", "PBEsol+U single point (48 atoms, 3×3×3 k-mesh, spin-polarised): 33 s on 4 vCPUs (AMD EPYC).", "PBEsol+U single point (48 atoms, 96 k-points, spin-polarised): 36 s on 16 vCPUs (AMD EPYC).", "PBEsol+U single point with band energies, 3 runs (48 atoms, 96 k-points, spin-polarised): from 45 s (bands at 20 k-points) to 89 s (bands at 56 k-points) on 16 vCPUs (AMD EPYC), summing to 3.0 min.", "PBEsol+U DFPT permittivity and Born charges with their ground state (48 atoms, 8 k-points, spin-polarised): 4.2 min on 16 vCPUs (AMD EPYC).", "PBEsol+U DFPT permittivity and Born charges with their ground state (48 atoms, 45 k-points, further k-points of its own for the field's response, spin-polarised): 1.9 min on 16 vCPUs (AMD EPYC).", "Together these used 34 vCPU-hours."]}}